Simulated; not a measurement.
{"formula": "K2Bi2SnS6", "space_group": "C2/m", "property": "electric field gradients and quadrupole couplings", "method": {"name": "r²SCAN+rVV10", "program": "dft", "known_error": "In our tests on 74 crystals, 83 quadrupole couplings of various elements lay typically 10% from the measured ones, and within 25% four times in five, though small ones can be far off."}, "notes": ["The gradients are for atoms at rest. Vzz is the tensor's principal value of largest size. A coupling is the size of eQVzz/h, for the isotope's tabulated quadrupole moment Q (Stone, IAEA, INDC(NDS)-0833, 2021, and for Bi arXiv:2503.19488). A site's number counts its element's sites in the structure's order. The gradients are calculated with harder PAW data than usual, which can change the gradients at elements other than Bi by about a tenth.", "Spin–orbit coupling is left out, which can move the gradients at and beside Bi and Sn. In our tests it moved some heavy elements' by next to nothing, and Bi's in Bi₂Se₃ by over half.", "The remaining notes are on the crystal's structure and ground state.", "With spin–orbit coupling a gap in r²SCAN+rVV10 is usually too narrow, so it needn't be nearer the real one than the gap without."], "caution": "The crystal's structure or ground state is in some doubt; see the notes after the results.", "structure": {"cell": {"a": 6.916, "b": 11.818, "c": 7.842, "beta": 107.89}, "sites": [["K", "4g", 0, 0.1747, 0], ["Bi", "4h", 0, 0.3318, 0.5], ["Sn", "2c", 0, 0, 0.5], ["S", "4i", 0.2287, 0, 0.299], ["S", "8j", 0.2257, 0.1547, 0.7033]], "relaxed_in": "r²SCAN+rVV10", "starting_structure": "a calculated one from the Alexandria database"}, "values": {"sites": {"K": {"Vzz_1e21_V_per_m2": -1.7, "asymmetry": 0.41, "isotope": "39K", "quadrupole_coupling_size_MHz": 2.48, "highest_NQR_line_MHz": 1.27}, "Bi": {"Vzz_1e21_V_per_m2": 4.98, "asymmetry": 0.64, "Vzz_axis": "at 76° to its shortest bond (to S)", "isotope": "209Bi", "quadrupole_coupling_size_MHz": 50.8, "highest_NQR_line_MHz": 8.18}, "Sn": {"Vzz_1e21_V_per_m2": -5.74, "asymmetry": 0.09}, "S1": {"Vzz_1e21_V_per_m2": 6.6, "asymmetry": 0.1, "isotope": "33S", "quadrupole_coupling_size_MHz": 11.1, "highest_NQR_line_MHz": 5.55}, "S2": {"Vzz_1e21_V_per_m2": 4.23, "asymmetry": 0.37, "isotope": "33S", "quadrupole_coupling_size_MHz": 7.1, "highest_NQR_line_MHz": 3.63}}}, "ground_state": {"method": "r²SCAN+rVV10", "program": "dft", "energy_above_hull_meV_per_atom": 14, "magnetic_order": "none"}, "notes_on_the_results": {"notes": ["By Löwdin's projections, Bi's p orbital along the axis of Vzz holds 0.71 electrons, and the two across it 0.72 each on average. These counts move charge from anions to cations, so they compare only between sites with like neighbours, and to about 0.03 electron. In our tests an imbalance of under 0.2 electron followed the gradient poorly.", "The remaining notes are on the crystal's structure and ground state.", "Spin–orbit coupling narrows the gap in r²SCAN+rVV10 little, if at all. In our tests on such compounds of Pb, Bi or Po, that gap was typically 20 to 30% narrower than HSE06's, which may itself be too wide."]}, "run_times": {"this_property": ["r²SCAN+rVV10 single point with electric field gradients (11 atoms, 160 k-points, 800 eV cutoff): 13 s on 16 vCPUs (AMD EPYC).", "r²SCAN+rVV10 single point (11 atoms, 160 k-points): 7 s on 16 vCPUs (AMD EPYC).", "Together these used 5.3 vCPU-minutes."]}}